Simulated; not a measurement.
{"formula": "Ba2GdInSe5", "space_group": "Cmc2_1", "property": "effective masses", "method": {"name": "r²SCAN+rVV10 without spin–orbit coupling or phonons, as the bare bands' conductivity masses, averaged over each edge's carriers at 300 K", "program": "The DFT code and BoltzTraP2 26.3.1", "known_error": "We have no test on magnets, whose masses depend strongly on the functional."}, "notes": ["A carrier's mass is the harmonic mean over directions.", "The distance to the next band is the least at one k-point, among the states within 0.1 eV of the edge.", "Spin–orbit coupling on its heavy atoms can change the masses markedly.", "The moments are held in their order, which a real crystal may have lost at 300 K. Another order, even of nearly the same energy, can halve or double a heavy mass.", "The remaining notes are on the crystal's structure and ground state.", "The gap in r²SCAN+rVV10 is typically 20 to 30% too narrow, by our tests.", "r²SCAN+rVV10 can choose the wrong magnetic order, or give one to a crystal that really has none."], "values": {"electron_mass_mₑ": 0.27, "electron_masses_by_direction_mₑ": {"along a": 0.18, "along c": 0.28, "along b": 0.53}, "electron_density_of_states_mass_mₑ": 0.28, "effective_density_of_conduction_states_at_300_K_per_cm3": 3.7e+18, "distance_to_the_next_conduction_band_of_its_spin_eV": 0.58, "hole_mass_mₑ": 1.0, "hole_masses_by_direction_mₑ": {"along b": 0.47, "along a": 2.5, "along c": 2.7}, "hole_density_of_states_mass_mₑ": 1.3, "effective_density_of_valence_states_at_300_K_per_cm3": 3.7e+19, "distance_to_the_next_valence_band_of_its_spin_eV": 0.0}, "structure": {"cell": {"a": 4.289, "b": 18.856, "c": 13.31}, "sites": [["Ba", "4a", 0, 0.1169, 0], ["Ba", "4a", 0, 0.1318, 0.3677], ["Gd", "4a", 0, 0.2106, 0.6645], ["In", "4a", 0, 0.4483, 0.2447], ["Se", "4a", 0, 0.049, 0.6316], ["Se", "4a", 0, 0.291, 0.0228], ["Se", "4a", 0, 0.3136, 0.3144], ["Se", "4a", 0, 0.3576, 0.6813], ["Se", "4a", 0, 0.4949, 0.9164]], "relaxed_in": "r²SCAN+rVV10", "starting_structure": "a measured one from the Crystallography Open Database"}, "ground_state": {"method": "r²SCAN+rVV10", "program": "dft", "energy_above_hull_meV_per_atom": 0, "magnetic_order": "antiferromagnetic"}, "notes_on_the_results": {"notes": ["The magnetic cell is twice as large as the crystal's primitive cell. That folds the bands, so the next band can be the same one, brought from another wavevector."]}, "run_times": {"this_property": ["r²SCAN+rVV10 single point with band energies, 8 runs (36 atoms, 40 k-points, spin-polarised): from 1.7 min (bands at 22 k-points) to 12 min (bands at 252 k-points) on 16 vCPUs (AMD EPYC), summing to 68 min.", "BoltzTraP2, band interpolation and Boltzmann transport (36 atoms, 18 bands, 519 irreducible k-points): 14 s on 4 vCPUs (AMD EPYC).", "Together these used 18 vCPU-hours."]}}